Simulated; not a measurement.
{"formula": "MgInAlTe4", "space_group": "I-4", "property": "lattice thermal conductivity", "of": {"temperature_K": 600}, "method": {"name": "the phonons' Boltzmann equation with three-phonon, four-phonon and isotope scattering, and wave-like tunnelling between branches, on forces from r²SCAN+rVV10", "program": "The DFT code, phono3py 4.13 and FourPhonon 1.3, with our own scripts for the force constants", "known_error": "In our test of r²SCAN near 300 K on 44 crystals that are bonded in three dimensions, it lay typically 13% above single crystals' measured values and 50% above polycrystals', and one in ten was off by a factor of 2."}, "notes": ["In and Al are ordered here on sites with like surroundings, over which a real sample may mix them at random. The conductivity is the ordered model's. Scattering by disorder is left out, so the disordered alloy's may be several times lower, above all where it mixes unlike masses.", "The conductivity is a mean over directions, for the perfect lattice as it is at 0 K, whether or not that survives to this temperature.", "The force constants were fitted to the forces in 206 randomly displaced supercells, with Born charges found by perturbation theory with r²SCAN.", "The strongest bonds set the cubic forces' share, which says little of a loosely held atom.", "The carriers' medians are weighted by the heat that each mode carries, and that of the free path needn't be the product of the other two. These medians follow whichever modes still carry the heat, so more scattering can raise them.", "Branches are counted from the lowest at each wavevector.", "The phonons' mesh has 1,694 wavevectors, and a listed mode's share of the heat is that of all its equivalent wavevectors together. The modes nearest Γ also stand for the longer waves that the mesh misses, so their shares, and those of the lowest frequencies, depend on the mesh. The four-phonon rates are sampled at random, so the lifetime and share of a mode that is scattered mostly that way can be far off.", "Tunnelling between branches is in the conductivity, and is left out of the shares of the heat and of the medians.", "Wavevectors q are in the reciprocal axes of the conventional cell.", "The values leave out spin–orbit coupling.", "The remaining notes are on the crystal's structure and ground state.", "The gap in r²SCAN+rVV10 is typically 20 to 30% too narrow, by our tests.", "With spin–orbit coupling a gap in r²SCAN+rVV10 is usually too narrow, so it needn't be nearer the real one than the gap without."], "caution": "Some of these results are doubtful; see the notes after them.", "values": {"conductivity_W_per_m_K": 1.6, "conductivity_by_axis_W_per_m_K": {"a": 1.6, "b": 1.6, "c": 1.7}, "isotopically_pure_conductivity_W_per_m_K": 1.6, "conductivity_in_100_nm_grains_W_per_m_K": 1.2, "conductivity_by_axis_within_one_100_nm_grain_W_per_m_K": {"a": 1.1, "b": 1.1, "c": 1.2}, "frequency_below_which_heat_is_carried_in_100_nm_grains_cm-1": {"50%": 34, "90%": 72}, "percent_of_heat_by_the_lowest_three_branches_in_100_nm_grains": 75, "lattice_thermal_diffusivity_mm2_per_s": 1.3, "isochoric_heat_capacity_MJ_per_m3_K": 1.22, "heat_carriers": {"median_free_path_nm": 34, "median_speed_km_per_s": 1.6, "median_lifetime_ps": 19, "percent_of_heat_capacity_that_carries_half_the_heat": 1.2}, "frequency_below_which_heat_is_carried_cm-1": {"50%": 29, "90%": 66}, "percent_of_heat_by_frequency_cm-1": {"0 to 10": 7, "10 to 20": 20, "20 to 30": 27, "30 to 40": 21, "40 to 50": 7, "50 to 60": 5, "60 to 70": 5, "70 to 80": 4, "over 80": 4}, "percent_of_heat_by_branch": {"1": 33, "2": 29, "3": 21, "4": 2, "5": 3, "6": 4, "7 to 21": 10}, "modes_that_carry_the_most_heat": [{"branch": 3, "at": "q = (1/11, 0, 0)", "equivalent_wavevectors": 4, "frequency_cm-1": 15, "speed_km_per_s": 2.9, "lifetime_ps": 58, "percent_of_heat": 2.6}, {"branch": 3, "at": "q = (1/11, 0, 1/7)", "equivalent_wavevectors": 8, "frequency_cm-1": 21, "speed_km_per_s": 3.2, "lifetime_ps": 31, "percent_of_heat": 2.6}, {"branch": 1, "at": "q = (1/11, 0, 0)", "equivalent_wavevectors": 4, "frequency_cm-1": 10, "speed_km_per_s": 2.1, "lifetime_ps": 100, "percent_of_heat": 2.3}, {"branch": 1, "at": "q = (1/11, 0, 1/7)", "equivalent_wavevectors": 8, "frequency_cm-1": 9, "speed_km_per_s": 1.5, "lifetime_ps": 120, "percent_of_heat": 2.3}, {"branch": 2, "at": "q = (1/11, 0, 1/7)", "equivalent_wavevectors": 8, "frequency_cm-1": 14, "speed_km_per_s": 2.2, "lifetime_ps": 49, "percent_of_heat": 2.0}, {"branch": 3, "at": "q = (0, 0, 1/7)", "equivalent_wavevectors": 2, "frequency_cm-1": 12, "speed_km_per_s": 3.0, "lifetime_ps": 100, "percent_of_heat": 1.8}, {"branch": 2, "at": "q = (1/11, 0, 0)", "equivalent_wavevectors": 4, "frequency_cm-1": 10, "speed_km_per_s": 2.1, "lifetime_ps": 77, "percent_of_heat": 1.8}, {"branch": 3, "at": "q = (1/11, 1/11, 1/7)", "equivalent_wavevectors": 8, "frequency_cm-1": 28, "speed_km_per_s": 3.2, "lifetime_ps": 21, "percent_of_heat": 1.6}], "heat_capacity_weighted_anharmonic_linewidth_percent_of_frequency": 2.6, "that_linewidth_without_four_phonon_scattering_percent": 1.2, "cubic_forces_at_classical_thermal_displacements_percent_of_harmonic": 28, "four_phonon_percent_of_heat_carrying_phonons_scattering": 16, "tunnelling_percent_of_conductivity": 4}, "structure": {"cell": {"a": 6.198, "c": 12.212}, "sites": [["Mg", "2a", 0, 0, 0], ["In", "2c", 0, 0.5, 0.25], ["Al", "2b", 0, 0, 0.5], ["Te", "8g", 0.2144, 0.2608, 0.6303]], "relaxed_in": "r²SCAN+rVV10", "starting_structure": "a calculated one, made by putting other elements into a structure from the Materials Project or the Crystallography Open Database and relaxing it with the learned potential PET-OMat"}, "ground_state": {"method": "r²SCAN+rVV10", "program": "dft", "energy_above_hull_meV_per_atom": 0, "magnetic_order": "none"}, "notes_on_the_results": {"notes": ["The conductivity would be 22% higher without four-phonon scattering, and unchanged in the relaxation-time approximation.", "Our own correction for the longest sound waves, which phono3py's mesh samples poorly, gives 9% of the conductivity.", "The grains' walls are taken to scatter every phonon. The conductivity in grains includes 0.06 W/(m K) of tunnelling, which was calculated again with the walls' scattering added to the modes' widths. The values by axis within one grain include tunnelling.", "Tunnelling isn't calculated again for the mean values without four-phonon scattering and with one isotope of each element, but is held at 0.06 W/(m K).", "By the fitted force constants, the lowest optical mode at Γ is 56 cm⁻¹, moving the atoms mostly perpendicular to c, with 77% of its kinetic energy on Te and 14% on In; and the lowest mode of the waves that double the cell, at q = (1/2, 1/2, 0), is 31 cm⁻¹, with 65% of its kinetic energy on Te and 29% on In. Under 40 cm⁻¹ the fit can be off by tens of cm⁻¹, and can hide a weak instability. A mode can be low because its atoms are heavy, so these shares needn't show which atom is held most loosely.", "A separate calculation of its harmonic spectrum, by frozen waves, found no imaginary mode at its own wavevectors."]}, "run_times": {"this_property": ["Drawing of randomly displaced supercells: 1 s on 4 vCPUs (AMD EPYC).", "r²SCAN+rVV10 single point, 156 runs: from 6 s (35 atoms, 6 k-points) to 19 s (35 atoms, 16 k-points) on 16 vCPUs (AMD EPYC), summing to 29 min.", "r²SCAN+rVV10 single point, 54 runs (21 atoms): from 16 s (9 k-points) to 25 s (12 k-points) on 4 vCPUs (AMD EPYC), summing to 19 min.", "r²SCAN DFPT permittivity and Born charges with their ground state (7 atoms, 75 k-points, 7×7×7 k-mesh for the density and further k-points of its own for the field's response): 62 s on 16 vCPUs (AMD EPYC).", "phono3py and FourPhonon, phonon Boltzmann transport with three-phonon scattering and randomly sampled four-phonon processes, after a fit of force constants to given forces (7 atoms, 1,694 three-phonon q-points): 5.2 min on 16 vCPUs (AMD EPYC).", "Together these used 11 vCPU-hours."]}}